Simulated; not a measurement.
{"series": "About 3 foreign atoms per nm² between two crystals of Al-terminated CuAl2(110)", "what_changes": "their element", "about": "These values are gathered from the members' own records, and the series may have further members that aren't given here. A pair of members is compared in the methods that have both. The methods disagree on it if two put it in opposite orders, each by more than any stated margin, and it's otherwise too close to tell if one is within that margin. Signs are counted likewise. A percentage is null where the mean size is within the margin. Agreement between methods doesn't show that they're right.", "quantities": [{"quantity": "the specific resistance at 300 K, in fΩ m²", "methods_and_checks": ["Landauer transmission at zero bias between perfect leads, by plane-wave DFT, with every method on one structure. The value is 1/G − (1/G₁ + 1/G₂)/2, where G₁ and G₂ are the ballistic conductances of the two leads alone. A join with foreign atoms is in the lowest form that was found with the conductors' faces free to rearrange, and not as a process would leave it. Leads of one conductor are aligned or twinned, so their clean join has no ordinary grain boundary and little or no resistance, whereas two conductors' has its own. Its values can differ twofold between nearly tied forms, or between repeats. This method missed its lab check. On sharp joins of 27 pairs of elemental metals, the main method differed from the resistances measured in cold, mostly sputtered multilayers by a factor of 1.8 on average, with 16 too high, and several off by over threefold. A magnet counted by a quarter of the sum of its two spins' resistances. Without the 4 pairs that mix most in those samples the mean factor was 1.6. Where two pairs' measurements differ by over 75%, it ordered them rightly 83% of the time. Through a layer of h-BN it was many orders of magnitude under the one measurement, whose transferred sheet may not have been in clean contact. We found no usable measurement for a conducting liner, a residue or a compound's join."], "members": [{"member": "C", "note": "It has 3.3 per nm². From the bottom up, the repeat's layers of atoms around the C are 3 Al / 6 Cu / 3 Al / 6 Al + 2 C / 3 Al / 6 Cu / 3 Al, with 0.8, 0.7, 1.5, 1.5, 0.7 and 0.8 Å between their mean heights. The plane there that the fewest bonds between the leads' atoms cross has 84% as many as in the lower crystal, counting a bond as fading from 2.63 to 2.94 Å. Other forms, in r²SCAN: 0.693 (0.14 J/m² higher).", "r²SCAN": 0.791, "PBEsol": 0.735, "LAK": 0.807}, {"member": "Cl", "note": "It has 3.3 per nm². From the bottom up, the repeat's layers of atoms around the Cl are 3 Al / 5 Cu + 2 Al (over 0.6 Å) / 2 Al + 2 Cu / 7 Al + 2 Cl (over 1.6 Å) / 6 Cu + 3 Al (over 1.0 Å) / 3 Al, with 1.0, 1.1, 1.9, 2.4 and 1.0 Å between their mean heights. The plane there that the fewest bonds between the leads' atoms cross has 56% as many as in the lower crystal, counting a bond as fading from 2.63 to 2.94 Å. In r²SCAN, PBEsol and LAK: a crystal's potential in the slab strays from its bulk's by over 0.15 eV somewhere, so the slab may be too short. Other forms, in r²SCAN: 0.986 (0.03 J/m² higher) and 1.12 (0.04 J/m² higher).", "r²SCAN": 1.43, "PBEsol": 1.32, "LAK": 1.48}, {"member": "F", "note": "It has 3.3 per nm². From the bottom up, the repeat's layers of atoms around the F are 3 Al / 6 Cu + 3 Al (over 0.8 Å) / 6 Al + 2 F / 6 Cu + 3 Al (over 0.8 Å) / 3 Al, with 1.0, 2.0, 2.0 and 1.0 Å between their mean heights. The plane there that the fewest bonds between the leads' atoms cross has 94% as many as in the lower crystal, counting a bond as fading from 2.63 to 2.94 Å. Other forms, in r²SCAN: 0.585 (0.03 J/m² higher) and 0.542 (0.11 J/m² higher).", "r²SCAN": 0.334, "PBEsol": 0.32, "LAK": 0.342}, {"member": "N", "note": "It has 3.3 per nm². From the bottom up, the repeat's layers of atoms around the N are 3 Al / 6 Cu / 3 Al / 6 Al + 2 N / 3 Al / 6 Cu / 3 Al, with 0.9, 0.7, 1.5, 1.5, 0.7 and 0.9 Å between their mean heights. The plane there that the fewest bonds between the leads' atoms cross has 86% as many as in the lower crystal, counting a bond as fading from 2.63 to 2.94 Å. Other forms, in r²SCAN: 0.604 (0.03 J/m² higher) and 0.647 (0.04 J/m² higher).", "r²SCAN": 0.863, "PBEsol": 0.816, "LAK": 0.887}, {"member": "O", "note": "It has 3.3 per nm². From the bottom up, the repeat's layers of atoms around the O are 3 Al / 6 Cu / 3 Al / 6 Al + 2 O / 3 Al / 6 Cu / 3 Al, with 0.8, 0.7, 1.5, 1.5, 0.7 and 0.8 Å between their mean heights. The plane there that the fewest bonds between the leads' atoms cross has 89% as many as in the lower crystal, counting a bond as fading from 2.63 to 2.94 Å.", "r²SCAN": 0.488, "PBEsol": 0.454, "LAK": 0.505}], "agreement": {"margin": 0.02, "all methods": {"on_each_member's_sign": {"agree": 5, "disagree": 0}, "on_each_pair's_order": {"agree": 10, "disagree": 0}}, "PBEsol against r²SCAN": {"on_each_member's_sign": {"agree": 5, "disagree": 0}, "on_each_pair's_order": {"agree": 10, "disagree": 0}, "mean_difference": -0.0522, "mean_absolute_difference_as_percent_of_the_mean_size": 6.7, "mean_absolute_difference_in_changes_between_members_as_percent_of_their_mean_size": 8.3}, "LAK against r²SCAN": {"on_each_member's_sign": {"agree": 5, "disagree": 0}, "on_each_pair's_order": {"agree": 10, "disagree": 0}, "mean_difference": 0.023, "mean_absolute_difference_as_percent_of_the_mean_size": 2.9, "mean_absolute_difference_in_changes_between_members_as_percent_of_their_mean_size": 3.6}}}, {"quantity": "the least work of separation that was found, with the foreign atoms free to take either face, in J/m²", "methods_and_checks": ["Plane-wave DFT, at 0 K, with the other methods as single points. A join with foreign atoms is in the lowest form that was found with the conductors' faces free to rearrange, and not as a process would leave it. Leads of one conductor are aligned or twinned, so their clean join has no ordinary grain boundary and little or no resistance, whereas two conductors' has its own. Its values can differ twofold between nearly tied forms, or between repeats. The work of separation is the least that was found for a cut at the join, with the foreign atoms free to take any place on either face, so a fast crack may need more. The leads' atoms only relax after each such move, though that can rebuild a face. None comes from or goes to the bulk on parting, so the faces keep any vacancies of the join. Works of adhesion missed our lab check, on 12 similar pairs, nearly all with Cu. Clean cells at 0 K differed from the measurements, most of which were made hot, by 99% of their size on average (10 too high)."], "members": [{"member": "C", "note": "It has 3.3 per nm². From the bottom up, the repeat's layers of atoms around the C are 3 Al / 6 Cu / 3 Al / 6 Al + 2 C / 3 Al / 6 Cu / 3 Al, with 0.8, 0.7, 1.5, 1.5, 0.7 and 0.8 Å between their mean heights. The plane there that the fewest bonds between the leads' atoms cross has 84% as many as in the lower crystal, counting a bond as fading from 2.63 to 2.94 Å.", "r²SCAN": 2.21, "PBEsol": 2.41, "RPBE": 1.79}, {"member": "Cl", "note": "It has 3.3 per nm². From the bottom up, the repeat's layers of atoms around the Cl are 3 Al / 5 Cu + 2 Al (over 0.6 Å) / 2 Al + 2 Cu / 7 Al + 2 Cl (over 1.6 Å) / 6 Cu + 3 Al (over 1.0 Å) / 3 Al, with 1.0, 1.1, 1.9, 2.4 and 1.0 Å between their mean heights. The plane there that the fewest bonds between the leads' atoms cross has 56% as many as in the lower crystal, counting a bond as fading from 2.63 to 2.94 Å. On parting, 4 Al of the leads moved by over 1 Å (up to 4.0), and the work includes whatever that rebuilding gains.", "r²SCAN": 1.12, "PBEsol": 1.36, "RPBE": 0.76}, {"member": "F", "note": "It has 3.3 per nm². From the bottom up, the repeat's layers of atoms around the F are 3 Al / 6 Cu + 3 Al (over 0.8 Å) / 6 Al + 2 F / 6 Cu + 3 Al (over 0.8 Å) / 3 Al, with 1.0, 2.0, 2.0 and 1.0 Å between their mean heights. The plane there that the fewest bonds between the leads' atoms cross has 94% as many as in the lower crystal, counting a bond as fading from 2.63 to 2.94 Å.", "r²SCAN": 1.59, "PBEsol": 1.76, "RPBE": 1.18}, {"member": "N", "note": "It has 3.3 per nm². From the bottom up, the repeat's layers of atoms around the N are 3 Al / 6 Cu / 3 Al / 6 Al + 2 N / 3 Al / 6 Cu / 3 Al, with 0.9, 0.7, 1.5, 1.5, 0.7 and 0.9 Å between their mean heights. The plane there that the fewest bonds between the leads' atoms cross has 86% as many as in the lower crystal, counting a bond as fading from 2.63 to 2.94 Å.", "r²SCAN": 2.39, "PBEsol": 2.58, "RPBE": 1.93}, {"member": "O", "note": "It has 3.3 per nm². From the bottom up, the repeat's layers of atoms around the O are 3 Al / 6 Cu / 3 Al / 6 Al + 2 O / 3 Al / 6 Cu / 3 Al, with 0.8, 0.7, 1.5, 1.5, 0.7 and 0.8 Å between their mean heights. The plane there that the fewest bonds between the leads' atoms cross has 89% as many as in the lower crystal, counting a bond as fading from 2.63 to 2.94 Å.", "r²SCAN": 2.2, "PBEsol": 2.42, "RPBE": 1.75}], "agreement": {"margin": 0.05, "all methods": {"on_each_member's_sign": {"agree": 5, "disagree": 0}, "on_each_pair's_order": {"agree": 9, "disagree": 0, "too_close_to_tell": 1}}, "PBEsol against r²SCAN": {"on_each_member's_sign": {"agree": 5, "disagree": 0}, "on_each_pair's_order": {"agree": 9, "disagree": 0, "too_close_to_tell": 1}, "mean_difference": 0.204, "mean_absolute_difference_as_percent_of_the_mean_size": 10.7, "mean_absolute_difference_in_changes_between_members_as_percent_of_their_mean_size": 5.4}, "RPBE against r²SCAN": {"on_each_member's_sign": {"agree": 5, "disagree": 0}, "on_each_pair's_order": {"agree": 9, "disagree": 0, "too_close_to_tell": 1}, "mean_difference": -0.42, "mean_absolute_difference_as_percent_of_the_mean_size": 22.1, "mean_absolute_difference_in_changes_between_members_as_percent_of_their_mean_size": 7.6}}}]}